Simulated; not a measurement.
{"formula": "MoOSeCl7", "space_group": "P-1", "property": "relaxed structure and formation energy", "method": {"name": "r²SCAN+U+rVV10 (U = 2.7 eV on Mo)", "program": "dft", "known_error": "On oxides and halides with a U in our tests, it missed measured formation enthalpies by 0.03 eV per atom and volumes by 2% on average. Its competing phases and elements may have used any of our builds. Put on one zero, their energies agreed within 0.13 meV per atom in nine of ten, but about one magnetic run in fifty ended in another state."}, "notes": ["The energies of the metals with a U, and of O₂, F₂ and Cl₂, each have a shift that is fitted to measured formation enthalpies.", "A label such as Cl1 counts that element's sites, in the structure's order.", "The formation energy is relative to Mo's fitted energy, O₂'s fitted energy, trigonal Se and Cl₂'s fitted energy.", "Our list of phases has no other structure of this formula, so none was compared.", "r²SCAN+U+rVV10 can choose the wrong magnetic order, or give one to a crystal that really has none.", "A U can give moments to a compound with one d electron that really has none, as it does the metal SrVO₃, and VO₂, whose ions really pair."], "caution": "Some of these results are doubtful; see the notes after them.", "values": {"formation_energy_eV_per_atom": -0.847, "energy_above_hull_meV_per_atom": 3, "band_gap_eV": 2.58, "gap_is_direct": false, "least_direct_gap_eV": 2.62, "density_g_per_cm3": 2.94, "volume_Å3_per_atom": 24.84, "magnetic_order": "antiferromagnetic", "kind_of_order_is_decided_in_this_method": false, "net_moment_μB_per_formula_unit": 0.0, "dimensions_of_bonding": 0, "is_polar": false, "nearest_neighbours_Å": {"Mo–O": 1.65, "Se–Cl": 2.17, "Mo–Cl": 2.32}, "neighbours": {"Mo": "1 O at 1.65 Å and 5 Cl (4 at 2.32 to 2.42 and 1 at 3.19 Å)", "O": "1 Mo at 1.65 Å", "Se": "6 Cl (3 at 2.17 to 2.19 and 3 at 2.78 to 2.88 Å) [SeCl₃ trigonal pyramid]", "Cl1": "1 Mo at 2.32 Å", "Cl2 and Cl4": "1 Mo at 2.39 Å and 1 Se at 2.78 to 2.87 Å (Mo–Cl–Se 101 to 109°)", "Cl3, Cl5 and Cl7": "1 Se at 2.17 to 2.19 Å", "Cl6": "2 Mo at 2.42 and 3.19 Å and 1 Se at 2.88 Å"}, "lowest_mixture_of_other_formulas": [{"formula": "SeCl4", "space_group": "C2/c", "share_of_atoms": 0.5, "formation_energy_eV_per_atom": -0.433, "structure_is_from": "the Materials Project"}, {"formula": "MoOCl3", "space_group": "P-42_1m", "share_of_atoms": 0.5, "formation_energy_eV_per_atom": -1.267, "structure_is_from": "our own calculations"}], "energy_above_that_mixture_meV_per_atom": 3}, "structure": {"cell": {"a": 7.632, "b": 7.939, "c": 9.458, "alpha": 91.57, "beta": 67.35, "gamma": 72.24}, "sites": [["Mo", "2i", 0.1674, 0.1527, 0.1173], ["O", "2i", 0.0514, 0.7818, 0.8958], ["Se", "2i", 0.4968, 0.2637, 0.712], ["Cl", "2i", 0.1021, 0.2742, 0.3657], ["Cl", "2i", 0.1686, 0.8722, 0.204], ["Cl", "2i", 0.2089, 0.3459, 0.693], ["Cl", "2i", 0.2882, 0.3922, 0.0286], ["Cl", "2i", 0.3184, 0.8893, 0.5223], ["Cl", "2i", 0.4031, 0.9743, 0.866], ["Cl", "2i", 0.4332, 0.4924, 0.3266]], "relaxed_in": "r²SCAN+U+rVV10 (U = 2.7 eV on Mo)", "before_relaxation": {"source": "a calculated one from the Materials Project", "space_group": "P-1", "cell": {"a": 8.172, "b": 8.57, "c": 9.985, "alpha": 89.62, "beta": 66.97, "gamma": 71.45}, "sites": [["Mo", "2i", 0.1736, 0.1529, 0.112], ["O", "2i", 0.0401, 0.7825, 0.8955], ["Se", "2i", 0.4958, 0.2558, 0.7196], ["Cl", "2i", 0.1205, 0.2663, 0.3437], ["Cl", "2i", 0.1844, 0.8894, 0.2006], ["Cl", "2i", 0.2279, 0.3439, 0.6935], ["Cl", "2i", 0.2968, 0.3713, 0.0186], ["Cl", "2i", 0.3283, 0.8816, 0.504], ["Cl", "2i", 0.3911, 0.991, 0.873], ["Cl", "2i", 0.4302, 0.5178, 0.3152]]}}, "notes_on_the_results": {"notes": ["DFT reaches this structure both by itself and after a learned potential has taken the relaxation's first steps. No distortion of lower symmetry was looked for, except any that an order of spins or orbitals brings, so the crystal may be unstable against one.", "The hull is built from a list of measured and predicted phases of these elements, in the same method. Most of those were relaxed by a learned potential and then loosely by DFT, which in a few left the potential's cell as it was. Where a further search of such a phase's structure and magnetic order ended lower and lowers the hull, that result counts.", "The lowest orders that were compared lie within 1 meV per magnetic atom of each other, so in this method the crystal would order only below about 10 K, if at all, unless other pairs of spins couple more strongly.", "Through its 1 O and 5 Cl, Mo shares edges with 1 Mo and 2 Se. Through its 6 Cl, Se shares edges with 2 Mo.", "The strongest bonds, judged by their lengths, form separate MoOCl₄ and SeCl₃ groups, and the shortest contact between those is Se–Cl at 2.78 Å.", "The magnetic order is undecided, since the lowest states are too close to rank with confidence.", "The gap depends on the order: in r²SCAN+U+rVV10 and on the same k-points, another state, with a net moment of 1.0 μB per formula unit, has a gap that is 0.11 eV narrower.", "Occupations of the d shells' natural orbitals, out of 1 for each spin, with U = 2.7 eV on Mo: Mo, majority 0.98, 0.44, 0.41, 0.40, 0.39 and minority 0.40 × 2, 0.35, 0.33, 0.18.", "The electrons with a U may settle in several states, and this is the lowest that a search found in this cell.", "The band gap is indirect, from the zone-boundary point k = (0.5, 0.5, 0.5) to a point near k = (0.3, 0.17, 0.62). The least direct gap lies at the zone-boundary point k = (0, 0.5, −0.5). Here k is in the reciprocal axes of the conventional cell.", "The gap in r²SCAN+U+rVV10 may be too narrow, but a U on Mo or W can also open a gap in a crystal that is really a metal."]}, "run_times": {"relaxation_and_ground_state": ["The learned potential PET-MAD, first guess at the structure, which DFT may not use (20 atoms): 13 s on 4 vCPUs (AMD EPYC).", "r²SCAN+U+rVV10 single point, 32 runs: from 6 s (20 atoms, 24 k-points, spin-polarised, light settings) to 33 s (20 atoms, 48 k-points, spin-polarised, light settings) on 16 vCPUs, summing to 9.1 min.", "r²SCAN+U+rVV10 search for the lowest filling of the orbitals, 2 runs (20 atoms, 8 k-points, spin-polarised, light settings): 43 s to 1.9 min each on 4 vCPUs (AMD EPYC).", "r²SCAN+U+rVV10 search for the lowest filling of the orbitals (20 atoms, 8 k-points, spin-polarised, light settings): 48 s on 16 vCPUs (AMD EPYC).", "r²SCAN+U+rVV10 relaxation, 7 runs (spin-polarised): from 16 s (20 atoms, 12 k-points, 2 steps) to 1.7 min (40 atoms, 12 k-points, 12 steps) on 16 vCPUs (AMD EPYC), summing to 4.7 min.", "r²SCAN+U+rVV10 single point with band energies, 2 runs (20 atoms, 80 k-points, spin-polarised): 85 s (bands at 70 k-points) and 96 s (bands at 108 k-points) on 16 vCPUs (AMD EPYC).", "Together these used 4.9 vCPU-hours."]}}